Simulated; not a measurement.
{"formula": "MgNiAu6", "space_group": "P4/mmm", "property": "magnetic ground state among collinear orders", "method": {"name": "r²SCAN", "program": "dft", "known_error": "On metals of V to Ni other than oxides and halides in our tests, it told rightly whether a magnet has a net moment or is an antiferromagnet in 82 of 96, made strong magnets' net moments 14% too large on average, and gave moments to 13 of 22 that have no magnetic order. Its competing phases and elements may have used any of our builds. Put on one zero, their energies agreed within 0.13 meV per atom in nine of ten, but about one magnetic run in fifty ended in another state."}, "notes": ["The moments are spins alone, and a site's is that within a sphere whose radius is about 0.4 of its atom's shortest bond.", "The values with spin–orbit coupling rest on a further run, with no atom moved and the spins started along c. All the others leave it out.", "Moments that are too large can reverse the polarisation's sign, as they do in iron.", "In our tests r²SCAN made most magnetic metals' net moments too large, a few by over half. A weak moment can be several times too large, and even a large one may not be real."], "caution": "Some of these results are doubtful; see the notes after them.", "values": {"magnetic_order": "ferromagnetic", "kind_of_order_is_decided_in_this_method": false, "net_moment_μB_per_formula_unit": 0.23, "magnetisation_T": 0.02, "site_moments_μB": {"Ni": 0.28}, "spin_polarisation_at_fermi_level_percent": -7, "with_spin_orbit": {"sizes_of_spin_moments_μB": {"Ni": 0.49}, "net_spin_moment_μB_per_formula_unit": 0.5}, "without_it_on_the_same_k_points": {"sizes_of_spin_moments_μB": {"Ni": 0.5}, "net_spin_moment_μB_per_formula_unit": 0.52}, "list_of_orders": [{"order": "parallel spins", "energy_meV_per_magnetic_atom": 0}, {"order": "spins opposed in all of the Ni–Ni pairs at 4.03 Å", "energy_meV_per_magnetic_atom": 2.5}, {"order": "no moments", "energy_meV_per_magnetic_atom": 9.3}]}, "structure": {"cell": {"a": 5.729, "c": 4.025}, "sites": [["Mg", "1a", 0, 0, 0], ["Ni", "1c", 0.5, 0.5, 0], ["Au", "2f", 0, 0.5, 0], ["Au", "4k", 0.2541, 0.2541, 0.5]], "relaxed_in": "r²SCAN", "starting_structure": "a calculated one from the Alexandria database"}, "ground_state": {"method": "r²SCAN", "program": "dft", "energy_above_hull_meV_per_atom": 68}, "notes_on_the_results": {"notes": ["By their coarse meshes of k-points, the list's energies can be several meV off.", "The polarisation is averaged over about 0.1 eV, and is negative since it favours the minority spin.", "The magnetic order is undecided, since the lowest states are too close to rank with confidence. The values are for one of them. DFT often gives a metal weak moments that the real one lacks, so this one's may not be real.", "This is the lowest state found from seven collinear starts. The list's distances and energies, per Ni, are from rougher runs with fewer k-points, on the structure relaxed from parallel spins. With the full k-points, and relaxed only where that promised a gain, the best other state lies 1.3 meV per Ni higher.", "Its states at the Fermi level have no value with spin–orbit coupling, since the ground state and the further runs with it and without it don't all have the same net moment, which may or may not be the coupling's doing."]}}